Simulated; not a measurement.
{"formula": "Ni6CuB2", "space_group": "Immm", "property": "electric field gradients and quadrupole couplings", "method": {"name": "r²SCAN", "program": "our DFT code", "known_error": "In our tests on 74 crystals, 83 quadrupole couplings of various elements lay typically 10% from the measured ones, and within 25% four times in five, though small ones can be far off."}, "notes": ["The gradients are for atoms at rest. Vzz is the tensor's principal value of largest size. A coupling is the size of eQVzz/h, for the isotope's tabulated quadrupole moment Q (Stone, IAEA, INDC(NDS)-0833, 2021). A site's number counts its element's sites in the structure's order."], "caution": "Some of these results are doubtful; see the notes after them.", "values": {"sites": {"Ni1": {"Vzz_1e21_V_per_m2": 1.41, "asymmetry": 0.77, "isotope": "61Ni", "quadrupole_coupling_size_MHz": 5.51, "highest_NQR_line_MHz": 3.01}, "Ni2": {"Vzz_1e21_V_per_m2": 2.31, "asymmetry": 0.88, "isotope": "61Ni", "quadrupole_coupling_size_MHz": 9.06, "highest_NQR_line_MHz": 5.08}, "Ni3": {"Vzz_1e21_V_per_m2": 3.01, "asymmetry": 0.37, "isotope": "61Ni", "quadrupole_coupling_size_MHz": 11.8, "highest_NQR_line_MHz": 6.03}, "Cu1": {"Vzz_1e21_V_per_m2": -1.14, "asymmetry": 0.8, "Vzz_axis": "along a", "isotope": "63Cu", "quadrupole_coupling_size_MHz": 6.05, "highest_NQR_line_MHz": 3.33}, "Cu2": {"Vzz_1e21_V_per_m2": -0.42, "asymmetry": 0.54, "Vzz_axis": "along b", "isotope": "63Cu", "quadrupole_coupling_size_MHz": 2.25, "highest_NQR_line_MHz": 1.18}, "B1": {"Vzz_1e21_V_per_m2": -0.64, "asymmetry": 0.9, "isotope": "11B", "quadrupole_coupling_size_MHz": 0.63, "highest_NQR_line_MHz": 0.355}, "B2": {"Vzz_1e21_V_per_m2": 0.23, "asymmetry": 0.77, "isotope": "11B", "quadrupole_coupling_size_MHz": 0.223, "highest_NQR_line_MHz": 0.122}}}, "structure": {"cell": {"a": 6.615, "b": 6.824, "c": 7.503}, "sites": [["Ni", "8l", 0, 0.2104, 0.2431], ["Ni", "8m", 0.3046, 0, 0.3251], ["Ni", "8n", 0.2952, 0.1915, 0], ["Cu", "2a", 0, 0, 0], ["Cu", "2c", 0.5, 0.5, 0], ["B", "4g", 0, 0.3376, 0], ["B", "4j", 0.5, 0, 0.1223]], "relaxed_in": "r²SCAN", "starting_structure": "a calculated one from the Alexandria database"}, "ground_state": {"method": "r²SCAN", "program": "our DFT code", "energy_above_hull_meV_per_atom": 71, "magnetic_order": "none"}, "notes_on_the_results": {"notes": ["At Cu2, a coarser mesh of k-points changes the gradient by 6%.", "By Löwdin's projections, Cu1's d orbitals hold 9.70 electrons, and dxy + dx²−y² − (dxz + dyz)/2 − dz² is −0.05, with z along the axis of Vzz; Cu2's d orbitals hold 9.74 electrons, and dxy + dx²−y² − (dxz + dyz)/2 − dz² is −0.01, with z along the axis of Vzz. These counts move charge from anions to cations, so they compare only between sites with like neighbours, and to about 0.03 electron. A positive imbalance makes Vzz more positive, but uneven p orbitals, which aren't counted, often outweigh it.", "The gradient at Ni1, Ni2 and Ni3 is less sure than the known error says. In our repeats of gradients over 0.3 × 10²¹ V/m² that passed our other checks, our DFT code's and VASP's sizes differed by over a quarter at 17 of 48 sites of Ni and 12 of 44 of Ir, against 4% of all others.", "At Ni1, Ni2, Ni3, B1 and B2, a coarser mesh of k-points may change the gradient by up to a quarter, or by 0.04 × 10²¹ V/m² where it is small.", "Where the asymmetry is near 1, Vzz's sign and axis say little."]}, "run_times": {"this_property": ["Our DFT code, r²SCAN single point with electric field gradients, 2 runs (18 atoms): 25 s (11×11×11 k-mesh) and 33 s (8×8×8 k-mesh) on 16 vCPUs.", "Our DFT code, r²SCAN single point (18 atoms, 8×8×8 k-mesh): 30 s on 16 vCPUs (Intel Xeon).", "Together these used 23 vCPU-minutes."]}}